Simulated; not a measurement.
{"material": "amorphous Dy₀.₉Zr₀.₁O₁.₅₅ on GaN", "family": "amorphous insulators on GaN and silicon carbide", "design": {"channel": "GaN", "host": "Dy", "guest": "Zr", "share": 0.1, "nitrogen": 0}, "what": "one periodic stack of amorphous Dy₀.₉Zr₀.₁O₁.₅₅ and GaN(0001), with two interfaces", "formula": "Dy36Ga120Zr4H18N120O71", "method": "Quenched from the melt with the learned potential PET-MAD, and partly relaxed in r²SCAN (our DFT code) with the channel's inner planes held. The barriers use this stack's line-up, HSE06 edges for the channel, and dielectric-dependent PBE0 edges for the vibrating glass. The channel is two mirrored halves, whose backs are capped with hydrogen and face each other across a gap.", "check_against_measurements": {"summary": "Barriers for holes were compared with 18 photoemission values from three groups, mostly of simple oxides on GaN. A change of insulator within one group's values was 0.63 eV off, against 1.03 eV for predicting no change, but among the metal oxides alone it was hardly better than predicting no change. Barriers for electrons failed the same check (1.6 eV off, no better than no change), and oxynitrides, the interface's own dipole and the other properties are unchecked.", "properties": {"barrier for holes": {"bar": "missed, with an error in a change of 0.63 eV, where 0.5 was allowed and predicting no change gives 1.03", "least_change_taken_as_resolved": "0.65 eV"}}, "failed": {"barrier for electrons": "an error in a change of 1.63 eV, against a bar of 0.50 and 1.60 for predicting no change"}}, "known_limit": "Against 12 measured cases on GaN and SiC, ten of this method's conduction edges were within about 0.8 eV, as often high as low. MgO's was about 3 eV too low, and that of an oxide of Al and Ti 1.5 eV too high. So a change in the barrier for electrons between insulators was no better than predicting none. Where our DFT code holds a lanthanide's 4f shell in the core, it uses pslibrary's PAW files with an added f projector. That projector was set by agreement with VASP, so a repeat in VASP isn't wholly independent.", "caveats": ["The learned potential treated Dy as Y. DFT has Dy with its 4f shell in the core, so the edges leave out any 4f levels.", "By our own rule, a cell is partly crystallised if its cations' strongest Bragg peak is over half a perfect crystal's. Glassy ones have 0.15 to 0.4 of it, and some lie between.", "The hybrid's gaps of these glasses can miss those of real films by about 2 eV either way. Silica's is 9.9 eV against a measured 8.9 (Afanas'ev and Stesmans, 2000), and MgO's barriers on GaN are 2.3 eV for holes and 0.1 for electrons, against a measured 1.2 and 2.8 (Supardan and colleagues, 2019)."], "quench_ps": 13.8, "partly_crystallised": false, "strongest_bragg_peak_of_the_cations": 0.493, "barriers_ev": {"electrons": 1.211, "holes": 0.974}, "r2scan_gap_at_one_k_point_ev": 2.267, "largest_force_left_ev_angstrom": 0.11, "structure_from_learned_potential": {"lattice_angstrom": [[9.567, 5.524, 0.0], [-9.567, 5.524, 0.0], [0.0, 0.0, 45.576]], "sites_fractional": [["Ga", 0.0002, 0.497, 0.6135], ["Ga", 0.1603, 0.8285, 0.6151], ["Ga", 0.9973, 0.0014, 0.6155], ["Ga", 0.1652, 0.3284, 0.6173], ["Ga", 0.3328, 0.6645, 0.6177], ["Ga", 0.3352, 0.1594, 0.6173], ["Ga", 0.4927, 0.4923, 0.615], ["Ga", 0.6672, 0.8272, 0.6162], ["Ga", 0.4993, 0.9934, 0.6154], ["Ga", 0.6679, 0.338, 0.6149], ["Ga", 0.832, 0.6645, 0.6141], ["Ga", 0.83, 0.1659, 0.6147], ["N", 0.1689, 0.666, 0.6016], ["N", 0.3326, 0.994, 0.602], ["N", 0.1693, 0.1641, 0.6028], ["N", 0.328, 0.4975, 0.6021], ["N", 0.5002, 0.828, 0.6022], ["N", 0.4965, 0.3276, 0.6014], ["N", 0.662, 0.6601, 0.6014], ["N", 0.8289, 0.997, 0.6016], ["N", 0.662, 0.1651, 0.6018], ["N", 0.8352, 0.5004, 0.6001], ["N", 0.9966, 0.8345, 0.601], ["N", 0.0, 0.3282, 0.6012], ["Ga", 0.1679, 0.6671, 0.5588], ["Ga", 0.3334, 0.9997, 0.559], ["Ga", 0.1676, 0.1667, 0.5594], ["Ga", 0.3322, 0.4999, 0.5591], ["Ga", 0.4998, 0.8321, 0.5591], ["Ga", 0.4992, 0.3322, 0.5587], ["Ga", 0.6659, 0.6659, 0.5586], ["Ga", 0.8326, 0.9993, 0.5587], ["Ga", 0.6659, 0.1665, 0.5588], ["Ga", 0.8335, 0.5001, 0.5579], ["Ga", 0.9997, 0.8338, 0.5585], ["Ga", 0.0006, 0.3325, 0.5586], ["N", 0.0, 0.5, 0.5446], ["N", 0.1667, 0.8333, 0.5446], ["N", 0.0, 0.0, 0.5446], ["N", 0.1667, 0.3333, 0.5446], ["N", 0.3333, 0.6667, 0.5446], ["N", 0.3333, 0.1667, 0.5446], ["N", 0.5, 0.5, 0.5446], ["N", 0.6667, 0.8333, 0.5446], ["N", 0.5, 0.0, 0.5446], ["N", 0.6667, 0.3333, 0.5446], ["N", 0.8333, 0.6667, 0.5446], ["N", 0.8333, 0.1667, 0.5446], ["Ga", 0.0, 0.5, 0.5016], ["Ga", 0.1667, 0.8333, 0.5016], ["Ga", 0.0, 0.0, 0.5016], ["Ga", 0.1667, 0.3333, 0.5016], ["Ga", 0.3333, 0.6667, 0.5016], ["Ga", 0.3333, 0.1667, 0.5016], ["Ga", 0.5, 0.5, 0.5016], ["Ga", 0.6667, 0.8333, 0.5016], ["Ga", 0.5, 0.0, 0.5016], ["Ga", 0.6667, 0.3333, 0.5016], ["Ga", 0.8333, 0.6667, 0.5016], ["Ga", 0.8333, 0.1667, 0.5016], ["N", 0.1667, 0.6667, 0.4876], ["N", 0.3333, 1.0, 0.4876], ["N", 0.1667, 0.1667, 0.4876], ["N", 0.3333, 0.5, 0.4876], ["N", 0.5, 0.8333, 0.4876], ["N", 0.5, 0.3333, 0.4876], ["N", 0.6667, 0.6667, 0.4876], ["N", 0.8333, 1.0, 0.4876], ["N", 0.6667, 0.1667, 0.4876], ["N", 0.8333, 0.5, 0.4876], ["N", 0.0, 0.8333, 0.4876], ["N", 1.0, 0.3333, 0.4876], ["Ga", 0.1667, 0.6667, 0.4447], ["Ga", 0.3333, 1.0, 0.4447], ["Ga", 0.1667, 0.1667, 0.4447], ["Ga", 0.3333, 0.5, 0.4447], ["Ga", 0.5, 0.8333, 0.4447], ["Ga", 0.5, 0.3333, 0.4447], ["Ga", 0.6667, 0.6667, 0.4447], ["Ga", 0.8333, 1.0, 0.4447], ["Ga", 0.6667, 0.1667, 0.4447], ["Ga", 0.8333, 0.5, 0.4447], ["Ga", 0.0, 0.8333, 0.4447], ["Ga", 1.0, 0.3333, 0.4447], ["N", 0.0, 0.5, 0.4306], ["N", 0.1667, 0.8333, 0.4306], ["N", 0.0, 0.0, 0.4306], ["N", 0.1667, 0.3333, 0.4306], ["N", 0.3333, 0.6667, 0.4306], ["N", 0.3333, 0.1667, 0.4306], ["N", 0.5, 0.5, 0.4306], ["N", 0.6667, 0.8333, 0.4306], ["N", 0.5, 0.0, 0.4306], ["N", 0.6667, 0.3333, 0.4306], ["N", 0.8333, 0.6667, 0.4306], ["N", 0.8333, 0.1667, 0.4306], ["Ga", 0.0, 0.5, 0.3877], ["Ga", 0.1667, 0.8333, 0.3877], ["Ga", 0.0, 0.0, 0.3877], ["Ga", 0.1667, 0.3333, 0.3877], ["Ga", 0.3333, 0.6667, 0.3877], ["Ga", 0.3333, 0.1667, 0.3877], ["Ga", 0.5, 0.5, 0.3877], ["Ga", 0.6667, 0.8333, 0.3877], ["Ga", 0.5, 0.0, 0.3877], ["Ga", 0.6667, 0.3333, 0.3877], ["Ga", 0.8333, 0.6667, 0.3877], ["Ga", 0.8333, 0.1667, 0.3877], ["N", 0.1667, 0.6667, 0.3736], ["N", 0.3333, 1.0, 0.3736], ["N", 0.1667, 0.1667, 0.3736], ["N", 0.3333, 0.5, 0.3736], ["N", 0.5, 0.8333, 0.3736], ["N", 0.5, 0.3333, 0.3736], ["N", 0.6667, 0.6667, 0.3736], ["N", 0.8333, 1.0, 0.3736], ["N", 0.6667, 0.1667, 0.3736], ["N", 0.8333, 0.5, 0.3736], ["N", 0.0, 0.8333, 0.3736], ["N", 1.0, 0.3333, 0.3736], ["H", 0.3333, 1.0, 0.3513], ["H", 0.1667, 0.1667, 0.3513], ["H", 0.3333, 0.5, 0.3513], ["H", 0.5, 0.8333, 0.3513], ["H", 0.6667, 0.6667, 0.3513], ["H", 0.6667, 0.1667, 0.3513], ["H", 0.8333, 0.5, 0.3513], ["H", 0.0, 0.8333, 0.3513], ["H", 1.0, 0.3333, 0.3513], ["Ga", 0.0016, 0.509, 0.9974], ["Ga", 0.1674, 0.8357, 0.9989], ["Ga", 0.0156, 0.0084, 0.0003], ["Ga", 0.174, 0.3424, 0.9983], ["Ga", 0.3369, 0.6737, 0.0004], ["Ga", 0.341, 0.1728, 0.9997], ["Ga", 0.5008, 0.5028, 0.0017], ["Ga", 0.6686, 0.8359, 0.0088], ["Ga", 0.508, 0.0068, 0.0001], ["Ga", 0.6758, 0.3386, 0.0002], ["Ga", 0.8345, 0.6831, 0.0001], ["Ga", 0.8421, 0.1743, 0.9989], ["N", 0.1692, 0.6709, 0.0135], ["N", 0.3372, 0.0027, 0.0133], ["N", 0.1769, 0.1786, 0.0142], ["N", 0.3358, 0.5062, 0.0145], ["N", 0.5033, 0.8393, 0.0153], ["N", 0.5069, 0.338, 0.0142], ["N", 0.665, 0.6682, 0.0162], ["N", 0.8401, 0.0036, 0.013], ["N", 0.6751, 0.1711, 0.0145], ["N", 0.8376, 0.5129, 0.0132], ["N", 0.0064, 0.8405, 0.0151], ["N", 0.0062, 0.3423, 0.0127], ["Ga", 0.1661, 0.6669, 0.0563], ["Ga", 0.3331, 0.0, 0.0564], ["Ga", 0.1689, 0.1692, 0.0568], ["Ga", 0.3329, 0.5002, 0.057], ["Ga", 0.4982, 0.8338, 0.0583], ["Ga", 0.5009, 0.3332, 0.0569], ["Ga", 0.6667, 0.6647, 0.0587], ["Ga", 0.8366, 0.003, 0.0575], ["Ga", 0.6679, 0.1673, 0.0569], ["Ga", 0.8345, 0.5018, 0.0562], ["Ga", 0.0013, 0.8341, 0.0572], ["Ga", 0.0017, 0.3355, 0.056], ["N", 0.0, 0.5, 0.071], ["N", 0.1667, 0.8333, 0.071], ["N", 0.0, 0.0, 0.071], ["N", 0.1667, 0.3333, 0.071], ["N", 0.3333, 0.6667, 0.071], ["N", 0.3333, 0.1667, 0.071], ["N", 0.5, 0.5, 0.071], ["N", 0.6667, 0.8333, 0.071], ["N", 0.5, 0.0, 0.071], ["N", 0.6667, 0.3333, 0.071], ["N", 0.8333, 0.6667, 0.071], ["N", 0.8333, 0.1667, 0.071], ["Ga", 0.0, 0.5, 0.114], ["Ga", 0.1667, 0.8333, 0.114], ["Ga", 0.0, 0.0, 0.114], ["Ga", 0.1667, 0.3333, 0.114], ["Ga", 0.3333, 0.6667, 0.114], ["Ga", 0.3333, 0.1667, 0.114], ["Ga", 0.5, 0.5, 0.114], ["Ga", 0.6667, 0.8333, 0.114], ["Ga", 0.5, 0.0, 0.114], ["Ga", 0.6667, 0.3333, 0.114], ["Ga", 0.8333, 0.6667, 0.114], ["Ga", 0.8333, 0.1667, 0.114], ["N", 0.1667, 0.6667, 0.128], ["N", 0.3333, 1.0, 0.128], ["N", 0.1667, 0.1667, 0.128], ["N", 0.3333, 0.5, 0.128], ["N", 0.5, 0.8333, 0.128], ["N", 0.5, 0.3333, 0.128], ["N", 0.6667, 0.6667, 0.128], ["N", 0.8333, 1.0, 0.128], ["N", 0.6667, 0.1667, 0.128], ["N", 0.8333, 0.5, 0.128], ["N", 0.0, 0.8333, 0.128], ["N", 1.0, 0.3333, 0.128], ["Ga", 0.1667, 0.6667, 0.171], ["Ga", 0.3333, 1.0, 0.171], ["Ga", 0.1667, 0.1667, 0.171], ["Ga", 0.3333, 0.5, 0.171], ["Ga", 0.5, 0.8333, 0.171], ["Ga", 0.5, 0.3333, 0.171], ["Ga", 0.6667, 0.6667, 0.171], ["Ga", 0.8333, 1.0, 0.171], ["Ga", 0.6667, 0.1667, 0.171], ["Ga", 0.8333, 0.5, 0.171], ["Ga", 0.0, 0.8333, 0.171], ["Ga", 1.0, 0.3333, 0.171], ["N", 0.0, 0.5, 0.185], ["N", 0.1667, 0.8333, 0.185], ["N", 0.0, 0.0, 0.185], ["N", 0.1667, 0.3333, 0.185], ["N", 0.3333, 0.6667, 0.185], ["N", 0.3333, 0.1667, 0.185], ["N", 0.5, 0.5, 0.185], ["N", 0.6667, 0.8333, 0.185], ["N", 0.5, 0.0, 0.185], ["N", 0.6667, 0.3333, 0.185], ["N", 0.8333, 0.6667, 0.185], ["N", 0.8333, 0.1667, 0.185], ["Ga", 0.0, 0.5, 0.2279], ["Ga", 0.1667, 0.8333, 0.2279], ["Ga", 0.0, 0.0, 0.2279], ["Ga", 0.1667, 0.3333, 0.2279], ["Ga", 0.3333, 0.6667, 0.2279], ["Ga", 0.3333, 0.1667, 0.2279], ["Ga", 0.5, 0.5, 0.2279], ["Ga", 0.6667, 0.8333, 0.2279], ["Ga", 0.5, 0.0, 0.2279], ["Ga", 0.6667, 0.3333, 0.2279], ["Ga", 0.8333, 0.6667, 0.2279], ["Ga", 0.8333, 0.1667, 0.2279], ["N", 0.1667, 0.6667, 0.242], ["N", 0.3333, 1.0, 0.242], ["N", 0.1667, 0.1667, 0.242], ["N", 0.3333, 0.5, 0.242], ["N", 0.5, 0.8333, 0.242], ["N", 0.5, 0.3333, 0.242], ["N", 0.6667, 0.6667, 0.242], ["N", 0.8333, 1.0, 0.242], ["N", 0.6667, 0.1667, 0.242], ["N", 0.8333, 0.5, 0.242], ["N", 0.0, 0.8333, 0.242], ["N", 1.0, 0.3333, 0.242], ["H", 0.3333, 1.0, 0.2644], ["H", 0.1667, 0.1667, 0.2644], ["H", 0.3333, 0.5, 0.2644], ["H", 0.5, 0.8333, 0.2644], ["H", 0.6667, 0.6667, 0.2644], ["H", 0.6667, 0.1667, 0.2644], ["H", 0.8333, 0.5, 0.2644], ["H", 0.0, 0.8333, 0.2644], ["H", 1.0, 0.3333, 0.2644], ["Dy", 0.3692, 0.4873, 0.8681], ["Dy", 0.1068, 0.2771, 0.7439], ["O", 0.0321, 0.5483, 0.7155], ["O", 0.5288, 0.184, 0.9106], ["O", 0.0473, 0.0432, 0.9612], ["O", 0.3884, 0.6894, 0.7732], ["O", 0.3835, 0.3542, 0.9046], ["O", 0.3908, 0.8232, 0.7158], ["Zr", 0.8884, 0.087, 0.6858], ["O", 0.0415, 0.6742, 0.8922], ["O", 0.6509, 0.3467, 0.8445], ["Dy", 0.8624, 0.1199, 0.8741], ["O", 0.0164, 0.1713, 0.9079], ["Dy", 0.6366, 0.602, 0.6832], ["O", 0.5181, 0.0047, 0.9601], ["O", 0.1496, 0.7758, 0.7751], ["Dy", 0.0687, 0.8951, 0.8703], ["O", 0.4397, 0.3768, 0.7801], ["O", 0.0479, 0.4341, 0.7707], ["O", 0.8299, 0.6661, 0.6546], ["O", 0.1994, 0.3702, 0.9568], ["Zr", 0.3813, 0.5636, 0.9354], ["Dy", 0.7101, 0.7425, 0.8752], ["Zr", 0.0366, 0.3744, 0.813], ["O", 0.55, 0.6236, 0.8413], ["O", 0.6888, 0.011, 0.7039], ["O", 0.5203, 0.6486, 0.903], ["Dy", 0.2159, 0.6656, 0.7452], ["O", 0.7441, 0.5378, 0.9075], ["O", 0.8289, 0.6688, 0.8454], ["Dy", 0.1985, 0.1892, 0.9291], ["O", 0.5006, 0.5091, 0.9614], ["O", 0.9883, 0.5141, 0.832], ["O", 0.3562, 0.1749, 0.9591], ["O", 0.7921, 0.5169, 0.7845], ["O", 0.8139, 0.164, 0.6549], ["O", 0.5013, 0.4274, 0.7151], ["O", 0.1836, 0.4419, 0.8423], ["Dy", 0.6881, 0.1562, 0.9318], ["Dy", 0.9046, 0.0151, 0.807], ["Dy", 0.179, 0.6387, 0.8615], ["O", 0.3262, 0.0771, 0.7768], ["O", 0.1435, 0.8639, 0.7132], ["Dy", 0.4835, 0.2563, 0.7449], ["O", 0.3664, 0.694, 0.9609], ["Dy", 0.1502, 0.4835, 0.6826], ["O", 0.9478, 0.9824, 0.7171], ["O", 0.6623, 0.8047, 0.6574], ["O", 0.08, 0.0474, 0.8375], ["O", 0.1396, 0.8285, 0.6548], ["Dy", 0.6107, 0.4998, 0.8135], ["Dy", 0.7834, 0.8085, 0.7462], ["O", 0.1414, 0.8018, 0.8384], ["Dy", 0.3264, 0.2958, 0.6833], ["Dy", 0.854, 0.9557, 0.9382], ["O", 0.9042, 0.854, 0.9031], ["Dy", 0.8334, 0.4848, 0.8708], ["O", 0.5008, 0.972, 0.6573], ["O", 0.4786, 0.0996, 0.7152], ["O", 0.754, 0.9694, 0.7689], ["O", 0.9949, 0.5192, 0.9569], ["Dy", 0.3154, 0.9464, 0.6841], ["O", 0.6617, 0.2225, 0.7674], ["O", 0.167, 0.3215, 0.6584], ["Dy", 0.8557, 0.4231, 0.7508], ["O", 0.4692, 0.4681, 0.6547], ["Dy", 0.3202, 0.8943, 0.809], ["O", 0.8267, 0.6775, 0.712], ["Dy", 0.8711, 0.5212, 0.6823], ["O", 0.3459, 0.1406, 0.6584], ["O", 0.7327, 0.3547, 0.7126], ["O", 0.8623, 0.1709, 0.9589], ["Zr", 0.5189, 0.8177, 0.6838], ["O", 0.0902, 0.2222, 0.7914], ["Dy", 0.5869, 0.0017, 0.7486], ["O", 0.8565, 0.203, 0.8262], ["O", 0.6867, 0.3629, 0.6548], ["O", 0.4153, 0.0918, 0.8331], ["O", 0.241, 0.1903, 0.7293], ["O", 0.3704, 0.7568, 0.8383], ["Dy", 0.455, 0.5519, 0.7503], ["O", 0.6893, 0.3292, 0.9606], ["Dy", 0.6409, 0.1824, 0.8143], ["Dy", 0.3405, 0.9916, 0.9366], ["O", 0.9799, 0.0135, 0.6562], ["O", 0.2562, 0.4789, 0.7251], ["O", 0.241, 0.0416, 0.8988], ["O", 0.8562, 0.3061, 0.8953], ["O", 0.5379, 0.9718, 0.7965], ["Dy", 0.2715, 0.1951, 0.8091], ["O", 0.8273, 0.746, 0.9628], ["O", 0.2251, 0.5205, 0.9032], ["O", 0.5825, 0.7199, 0.7154], ["O", 0.1537, 0.8334, 0.9585], ["O", 0.9536, 0.8736, 0.7804], ["Dy", 0.6465, 0.1844, 0.6806], ["O", 0.3433, 0.6702, 0.6598], ["O", 0.7554, 0.9194, 0.8438], ["O", 0.9804, 0.2644, 0.7075], ["O", 0.007, 0.4942, 0.6533], ["Dy", 0.4359, 0.2099, 0.8715], ["Dy", 0.0291, 0.3761, 0.9288], ["Dy", 0.1388, 0.9663, 0.7504], ["O", 0.6339, 0.67, 0.7811], ["Dy", 0.9484, 0.6797, 0.9344], ["O", 0.3958, 0.3407, 0.8416], ["Dy", 0.9648, 0.6953, 0.806], ["Dy", 0.9839, 0.8483, 0.6822], ["O", 0.7202, 0.995, 0.9074], ["Dy", 0.5459, 0.78, 0.8103], ["Dy", 0.5684, 0.39, 0.9339]]}, "structure_after_r2scan": {"lattice_angstrom": [[9.567, 5.524, 0.0], [-9.567, 5.524, 0.0], [0.0, 0.0, 45.576]], "sites_fractional": [["Ga", 0.9979, 0.4949, 0.6137], ["Ga", 0.1575, 0.8259, 0.6152], ["Ga", 0.9955, 0.9991, 0.6162], ["Ga", 0.1639, 0.3273, 0.6168], ["Ga", 0.3309, 0.6614, 0.6172], ["Ga", 0.333, 0.1575, 0.6169], ["Ga", 0.4912, 0.4893, 0.6149], ["Ga", 0.6655, 0.8252, 0.6164], ["Ga", 0.4971, 0.9914, 0.6153], ["Ga", 0.6656, 0.3335, 0.6149], ["Ga", 0.8293, 0.6618, 0.6143], ["Ga", 0.8279, 0.1628, 0.6153], ["N", 0.1668, 0.6638, 0.6016], ["N", 0.3303, 0.9915, 0.602], ["N", 0.1668, 0.1619, 0.6028], ["N", 0.3272, 0.4955, 0.6017], ["N", 0.4988, 0.8262, 0.6023], ["N", 0.4953, 0.3251, 0.6012], ["N", 0.6602, 0.6582, 0.6015], ["N", 0.8278, 0.995, 0.6018], ["N", 0.6608, 0.162, 0.6017], ["N", 0.8329, 0.498, 0.6004], ["N", 0.994, 0.8323, 0.6012], ["N", 0.9975, 0.326, 0.6015], ["Ga", 0.1676, 0.6668, 0.5589], ["Ga", 0.3332, 0.9994, 0.559], ["Ga", 0.1671, 0.1663, 0.5594], ["Ga", 0.3322, 0.4997, 0.559], ["Ga", 0.4998, 0.832, 0.5591], ["Ga", 0.4992, 0.332, 0.5587], ["Ga", 0.6657, 0.6657, 0.5588], ["Ga", 0.8326, 0.9992, 0.559], ["Ga", 0.6658, 0.1662, 0.5588], ["Ga", 0.8333, 0.5, 0.5581], ["Ga", 0.9993, 0.8337, 0.5587], ["Ga", 0.0001, 0.3321, 0.5588], ["N", 0.0, 0.5, 0.5446], ["N", 0.1667, 0.8333, 0.5446], ["N", 0.0, 0.0, 0.5446], ["N", 0.1667, 0.3333, 0.5446], ["N", 0.3333, 0.6667, 0.5446], ["N", 0.3333, 0.1667, 0.5446], ["N", 0.5, 0.5, 0.5446], ["N", 0.6667, 0.8333, 0.5446], ["N", 0.5, 0.0, 0.5446], ["N", 0.6667, 0.3333, 0.5446], ["N", 0.8333, 0.6667, 0.5446], ["N", 0.8333, 0.1667, 0.5446], ["Ga", 0.0, 0.5, 0.5016], ["Ga", 0.1667, 0.8333, 0.5016], ["Ga", 0.0, 0.0, 0.5016], ["Ga", 0.1667, 0.3333, 0.5016], ["Ga", 0.3333, 0.6667, 0.5016], ["Ga", 0.3333, 0.1667, 0.5016], ["Ga", 0.5, 0.5, 0.5016], ["Ga", 0.6667, 0.8333, 0.5016], ["Ga", 0.5, 0.0, 0.5016], ["Ga", 0.6667, 0.3333, 0.5016], ["Ga", 0.8333, 0.6667, 0.5016], ["Ga", 0.8333, 0.1667, 0.5016], ["N", 0.1667, 0.6667, 0.4876], ["N", 0.3333, 1.0, 0.4876], ["N", 0.1667, 0.1667, 0.4876], ["N", 0.3333, 0.5, 0.4876], ["N", 0.5, 0.8333, 0.4876], ["N", 0.5, 0.3333, 0.4876], ["N", 0.6667, 0.6667, 0.4876], ["N", 0.8333, 1.0, 0.4876], ["N", 0.6667, 0.1667, 0.4876], ["N", 0.8333, 0.5, 0.4876], ["N", 0.0, 0.8333, 0.4876], ["N", 1.0, 0.3333, 0.4876], ["Ga", 0.1667, 0.6667, 0.4447], ["Ga", 0.3333, 1.0, 0.4447], ["Ga", 0.1667, 0.1667, 0.4447], ["Ga", 0.3333, 0.5, 0.4447], ["Ga", 0.5, 0.8333, 0.4447], ["Ga", 0.5, 0.3333, 0.4447], ["Ga", 0.6667, 0.6667, 0.4447], ["Ga", 0.8333, 1.0, 0.4447], ["Ga", 0.6667, 0.1667, 0.4447], ["Ga", 0.8333, 0.5, 0.4447], ["Ga", 0.0, 0.8333, 0.4447], ["Ga", 1.0, 0.3333, 0.4447], ["N", 0.0, 0.5, 0.4306], ["N", 0.1667, 0.8333, 0.4306], ["N", 0.0, 0.0, 0.4306], ["N", 0.1667, 0.3333, 0.4306], ["N", 0.3333, 0.6667, 0.4306], ["N", 0.3333, 0.1667, 0.4306], ["N", 0.5, 0.5, 0.4306], ["N", 0.6667, 0.8333, 0.4306], ["N", 0.5, 0.0, 0.4306], ["N", 0.6667, 0.3333, 0.4306], ["N", 0.8333, 0.6667, 0.4306], ["N", 0.8333, 0.1667, 0.4306], ["Ga", 0.0, 0.5, 0.3877], ["Ga", 0.1667, 0.8333, 0.3877], ["Ga", 0.0, 0.0, 0.3877], ["Ga", 0.1667, 0.3333, 0.3877], ["Ga", 0.3333, 0.6667, 0.3877], ["Ga", 0.3333, 0.1667, 0.3877], ["Ga", 0.5, 0.5, 0.3877], ["Ga", 0.6667, 0.8333, 0.3877], ["Ga", 0.5, 0.0, 0.3877], ["Ga", 0.6667, 0.3333, 0.3877], ["Ga", 0.8333, 0.6667, 0.3877], ["Ga", 0.8333, 0.1667, 0.3877], ["N", 0.1667, 0.6667, 0.3736], ["N", 0.3333, 1.0, 0.3736], ["N", 0.1667, 0.1667, 0.3736], ["N", 0.3333, 0.5, 0.3736], ["N", 0.5, 0.8333, 0.3736], ["N", 0.5, 0.3333, 0.3736], ["N", 0.6667, 0.6667, 0.3736], ["N", 0.8333, 1.0, 0.3736], ["N", 0.6667, 0.1667, 0.3736], ["N", 0.8333, 0.5, 0.3736], ["N", 0.0, 0.8333, 0.3736], ["N", 1.0, 0.3333, 0.3736], ["H", 0.3333, 1.0, 0.3513], ["H", 0.1667, 0.1667, 0.3513], ["H", 0.3333, 0.5, 0.3513], ["H", 0.5, 0.8333, 0.3513], ["H", 0.6667, 0.6667, 0.3513], ["H", 0.6667, 0.1667, 0.3513], ["H", 0.8333, 0.5, 0.3513], ["H", 0.0, 0.8333, 0.3513], ["H", 1.0, 0.3333, 0.3513], ["Ga", 0.0003, 0.5086, 0.9971], ["Ga", 0.1653, 0.8346, 0.9986], ["Ga", 0.0133, 0.0076, 1.0], ["Ga", 0.1724, 0.3416, 0.998], ["Ga", 0.3359, 0.6732, 0.0001], ["Ga", 0.3392, 0.1719, 0.9995], ["Ga", 0.4993, 0.5022, 0.0012], ["Ga", 0.6678, 0.8352, 0.0083], ["Ga", 0.5065, 0.006, 0.9998], ["Ga", 0.6743, 0.3378, 0.9998], ["Ga", 0.8329, 0.6831, 0.9998], ["Ga", 0.8403, 0.1737, 0.9987], ["N", 0.1682, 0.6704, 0.0133], ["N", 0.3357, 0.0021, 0.0131], ["N", 0.1754, 0.1779, 0.014], ["N", 0.3346, 0.5055, 0.0143], ["N", 0.5025, 0.8389, 0.015], ["N", 0.5055, 0.3374, 0.0139], ["N", 0.6635, 0.6673, 0.016], ["N", 0.839, 0.0036, 0.0131], ["N", 0.6737, 0.1705, 0.0143], ["N", 0.8364, 0.5125, 0.0129], ["N", 0.0049, 0.8402, 0.0149], ["N", 0.005, 0.3418, 0.0124], ["Ga", 0.1659, 0.6668, 0.0562], ["Ga", 0.3329, 0.9999, 0.0562], ["Ga", 0.1688, 0.1693, 0.0566], ["Ga", 0.3327, 0.5001, 0.0568], ["Ga", 0.4981, 0.8339, 0.058], ["Ga", 0.5007, 0.3332, 0.0566], ["Ga", 0.6664, 0.6646, 0.0585], ["Ga", 0.8364, 0.0029, 0.0573], ["Ga", 0.6676, 0.1672, 0.0567], ["Ga", 0.8343, 0.5018, 0.056], ["Ga", 0.0011, 0.8341, 0.057], ["Ga", 0.0016, 0.3356, 0.0558], ["N", 0.0, 0.5, 0.071], ["N", 0.1667, 0.8333, 0.071], ["N", 0.0, 0.0, 0.071], ["N", 0.1667, 0.3333, 0.071], ["N", 0.3333, 0.6667, 0.071], ["N", 0.3333, 0.1667, 0.071], ["N", 0.5, 0.5, 0.071], ["N", 0.6667, 0.8333, 0.071], ["N", 0.5, 0.0, 0.071], ["N", 0.6667, 0.3333, 0.071], ["N", 0.8333, 0.6667, 0.071], ["N", 0.8333, 0.1667, 0.071], ["Ga", 0.0, 0.5, 0.114], ["Ga", 0.1667, 0.8333, 0.114], ["Ga", 0.0, 0.0, 0.114], ["Ga", 0.1667, 0.3333, 0.114], ["Ga", 0.3333, 0.6667, 0.114], ["Ga", 0.3333, 0.1667, 0.114], ["Ga", 0.5, 0.5, 0.114], ["Ga", 0.6667, 0.8333, 0.114], ["Ga", 0.5, 0.0, 0.114], ["Ga", 0.6667, 0.3333, 0.114], ["Ga", 0.8333, 0.6667, 0.114], ["Ga", 0.8333, 0.1667, 0.114], ["N", 0.1667, 0.6667, 0.128], ["N", 0.3333, 1.0, 0.128], ["N", 0.1667, 0.1667, 0.128], ["N", 0.3333, 0.5, 0.128], ["N", 0.5, 0.8333, 0.128], ["N", 0.5, 0.3333, 0.128], ["N", 0.6667, 0.6667, 0.128], ["N", 0.8333, 1.0, 0.128], ["N", 0.6667, 0.1667, 0.128], ["N", 0.8333, 0.5, 0.128], ["N", 0.0, 0.8333, 0.128], ["N", 1.0, 0.3333, 0.128], ["Ga", 0.1667, 0.6667, 0.171], ["Ga", 0.3333, 1.0, 0.171], ["Ga", 0.1667, 0.1667, 0.171], ["Ga", 0.3333, 0.5, 0.171], ["Ga", 0.5, 0.8333, 0.171], ["Ga", 0.5, 0.3333, 0.171], ["Ga", 0.6667, 0.6667, 0.171], ["Ga", 0.8333, 1.0, 0.171], ["Ga", 0.6667, 0.1667, 0.171], ["Ga", 0.8333, 0.5, 0.171], ["Ga", 0.0, 0.8333, 0.171], ["Ga", 1.0, 0.3333, 0.171], ["N", 0.0, 0.5, 0.185], ["N", 0.1667, 0.8333, 0.185], ["N", 0.0, 0.0, 0.185], ["N", 0.1667, 0.3333, 0.185], ["N", 0.3333, 0.6667, 0.185], ["N", 0.3333, 0.1667, 0.185], ["N", 0.5, 0.5, 0.185], ["N", 0.6667, 0.8333, 0.185], ["N", 0.5, 0.0, 0.185], ["N", 0.6667, 0.3333, 0.185], ["N", 0.8333, 0.6667, 0.185], ["N", 0.8333, 0.1667, 0.185], ["Ga", 0.0, 0.5, 0.2279], ["Ga", 0.1667, 0.8333, 0.2279], ["Ga", 0.0, 0.0, 0.2279], ["Ga", 0.1667, 0.3333, 0.2279], ["Ga", 0.3333, 0.6667, 0.2279], ["Ga", 0.3333, 0.1667, 0.2279], ["Ga", 0.5, 0.5, 0.2279], ["Ga", 0.6667, 0.8333, 0.2279], ["Ga", 0.5, 0.0, 0.2279], ["Ga", 0.6667, 0.3333, 0.2279], ["Ga", 0.8333, 0.6667, 0.2279], ["Ga", 0.8333, 0.1667, 0.2279], ["N", 0.1667, 0.6667, 0.242], ["N", 0.3333, 1.0, 0.242], ["N", 0.1667, 0.1667, 0.242], ["N", 0.3333, 0.5, 0.242], ["N", 0.5, 0.8333, 0.242], ["N", 0.5, 0.3333, 0.242], ["N", 0.6667, 0.6667, 0.242], ["N", 0.8333, 1.0, 0.242], ["N", 0.6667, 0.1667, 0.242], ["N", 0.8333, 0.5, 0.242], ["N", 0.0, 0.8333, 0.242], ["N", 1.0, 0.3333, 0.242], ["H", 0.3333, 1.0, 0.2644], ["H", 0.1667, 0.1667, 0.2644], ["H", 0.3333, 0.5, 0.2644], ["H", 0.5, 0.8333, 0.2644], ["H", 0.6667, 0.6667, 0.2644], ["H", 0.6667, 0.1667, 0.2644], ["H", 0.8333, 0.5, 0.2644], ["H", 0.0, 0.8333, 0.2644], ["H", 1.0, 0.3333, 0.2644], ["Dy", 0.3594, 0.4848, 0.8677], ["Dy", 0.1034, 0.2771, 0.744], ["O", 0.0164, 0.5355, 0.7152], ["O", 0.5222, 0.1805, 0.9102], ["O", 0.0423, 0.0414, 0.9609], ["O", 0.4012, 0.7301, 0.7691], ["O", 0.3767, 0.3514, 0.9039], ["O", 0.3749, 0.8141, 0.7129], ["Zr", 0.8769, 0.0733, 0.6867], ["O", 0.0325, 0.6706, 0.8917], ["O", 0.637, 0.3412, 0.8456], ["Dy", 0.8572, 0.1171, 0.8737], ["O", 0.0088, 0.1656, 0.9078], ["Dy", 0.6283, 0.5981, 0.6838], ["O", 0.5137, 0.003, 0.9597], ["O", 0.1363, 0.7712, 0.7751], ["Dy", 0.063, 0.8923, 0.8703], ["O", 0.4225, 0.3712, 0.7796], ["O", 0.0392, 0.4315, 0.7708], ["O", 0.8209, 0.6587, 0.6548], ["O", 0.1936, 0.3658, 0.9564], ["Zr", 0.3746, 0.5591, 0.9349], ["Dy", 0.7025, 0.7394, 0.8748], ["Zr", 0.0253, 0.3674, 0.8127], ["O", 0.5402, 0.6216, 0.8413], ["O", 0.6772, 0.0038, 0.7051], ["O", 0.512, 0.6446, 0.9025], ["Dy", 0.2012, 0.6694, 0.7432], ["O", 0.7393, 0.5335, 0.9082], ["O", 0.8156, 0.66, 0.8453], ["Dy", 0.1924, 0.1858, 0.9287], ["O", 0.4952, 0.5055, 0.961], ["O", 0.9764, 0.508, 0.8318], ["O", 0.3514, 0.1724, 0.9587], ["O", 0.7759, 0.5035, 0.7853], ["O", 0.806, 0.1521, 0.6555], ["O", 0.4884, 0.4268, 0.7155], ["O", 0.1714, 0.435, 0.8421], ["Dy", 0.6827, 0.1527, 0.9312], ["Dy", 0.8945, 0.0107, 0.8068], ["Dy", 0.1663, 0.6309, 0.8608], ["O", 0.3175, 0.0713, 0.7756], ["O", 0.1356, 0.8508, 0.7141], ["Dy", 0.4753, 0.252, 0.7444], ["O", 0.3622, 0.6907, 0.9605], ["Dy", 0.1437, 0.4794, 0.6825], ["O", 0.936, 0.9678, 0.7178], ["O", 0.6591, 0.8026, 0.6577], ["O", 0.0676, 0.0428, 0.8379], ["O", 0.1307, 0.822, 0.6547], ["Dy", 0.5946, 0.4931, 0.8138], ["Dy", 0.7727, 0.7969, 0.747], ["O", 0.1311, 0.7951, 0.838], ["Dy", 0.3189, 0.2901, 0.6828], ["Dy", 0.8491, 0.9522, 0.9376], ["O", 0.8978, 0.8496, 0.9027], ["Dy", 0.8233, 0.4792, 0.8709], ["O", 0.4936, 0.9682, 0.6572], ["O", 0.4651, 0.0929, 0.715], ["O", 0.7334, 0.951, 0.7702], ["O", 0.9902, 0.5171, 0.9567], ["Dy", 0.3074, 0.9436, 0.6837], ["O", 0.6508, 0.2112, 0.7663], ["O", 0.1673, 0.3238, 0.6577], ["Dy", 0.8416, 0.4134, 0.7511], ["O", 0.4676, 0.4606, 0.6544], ["Dy", 0.3103, 0.8893, 0.8084], ["O", 0.8165, 0.6675, 0.7125], ["Dy", 0.8581, 0.5104, 0.6822], ["O", 0.3379, 0.1362, 0.6579], ["O", 0.7149, 0.3503, 0.7131], ["O", 0.8575, 0.1692, 0.9586], ["Zr", 0.5105, 0.8128, 0.683], ["O", 0.0775, 0.2157, 0.7913], ["Dy", 0.5605, 0.9726, 0.7502], ["O", 0.8443, 0.1971, 0.8255], ["O", 0.6812, 0.3493, 0.6547], ["O", 0.394, 0.0896, 0.8319], ["O", 0.2304, 0.184, 0.7283], ["O", 0.3563, 0.7456, 0.8366], ["Dy", 0.4445, 0.5519, 0.7498], ["O", 0.6833, 0.3248, 0.9603], ["Dy", 0.6343, 0.1855, 0.8134], ["Dy", 0.3356, 0.9899, 0.9365], ["O", 0.9753, 0.0067, 0.6571], ["O", 0.2451, 0.482, 0.7266], ["O", 0.2344, 0.0382, 0.8986], ["O", 0.8509, 0.3023, 0.8949], ["O", 0.5341, 0.9753, 0.8], ["Dy", 0.2621, 0.1879, 0.8089], ["O", 0.8226, 0.7458, 0.9626], ["O", 0.2167, 0.5156, 0.903], ["O", 0.574, 0.7165, 0.7155], ["O", 0.1489, 0.8319, 0.9583], ["O", 0.9424, 0.8667, 0.7808], ["Dy", 0.6397, 0.175, 0.6824], ["O", 0.3388, 0.6624, 0.659], ["O", 0.746, 0.9141, 0.8436], ["O", 0.9778, 0.2551, 0.7068], ["O", 0.0005, 0.4899, 0.6534], ["Dy", 0.4272, 0.2083, 0.871], ["Dy", 0.0224, 0.3724, 0.9287], ["Dy", 0.1273, 0.961, 0.7501], ["O", 0.618, 0.6606, 0.7817], ["Dy", 0.9432, 0.6768, 0.9341], ["O", 0.3863, 0.3392, 0.8408], ["Dy", 0.9521, 0.6872, 0.8063], ["Dy", 0.9751, 0.837, 0.6829], ["O", 0.7146, 0.9917, 0.9067], ["Dy", 0.5436, 0.7834, 0.8107], ["Dy", 0.5613, 0.3844, 0.9335]]}, "definitions": "The barrier for holes is the channel's valence edge less the insulator's, and that for electrons is the insulator's conduction edge less the channel's. By our own rule, the glass's valence edge passes over one filled level for every 20 anions, which in oxides usually puts it 0.2 to 0.7 eV under the highest, and with nitrogen can put it further. Its conduction edge passes over up to as many empty levels that are spread over fewer than ten atoms.", "run_times": ["r²SCAN and HSE06 on the channel's crystal in our DFT code (4 atoms): 11 s on 16 vCPUs (Intel Xeon).", "melt, quench and vibrations of the glass with PET-MAD, 6 runs (97 atoms): 783 to 2,592 s each on 4 vCPUs (AMD EPYC, Intel Xeon).", "r²SCAN relaxation of the glass in our DFT code, 6 runs (97 atoms): 137 to 662 s each on 16 vCPUs (AMD EPYC, Intel Xeon).", "levels of the glass in our DFT code, once with HSE06 and twice with dielectric-dependent PBE0, 6 runs (97 atoms): 318 to 1,573 s each on 16 vCPUs (Intel Xeon).", "melt and quench of the insulator on the channel with PET-MAD, 10 runs (279 atoms): 537 to 4,235 s each on 16 vCPUs (AMD EPYC, Intel Xeon).", "r²SCAN relaxation of the stack in our DFT code, 10 runs (369 atoms): 429 to 1,408 s each on 16 vCPUs (Intel Xeon)."]}